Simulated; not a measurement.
{"film": "amorphous In–Ga–Zn oxide (In:Ga:Zn = 1:4:1)", "defect": "one H in an oxygen vacancy", "series": "Single H atoms in oxygen vacancies in amorphous In–Ga–Zn oxide (In:Ga:Zn = 1:4:1), from site to site", "method": "Plane-wave PAW DFT in our DFT code, at the one k-point (¼, ¼, ¼) and at the film's own fixed lattice. r²SCAN found the structures, with the middle of a smooth cutoff at 330 eV in the searches and then at 540 eV. HSE06, DD-PBE0 and HISS are single points at those structures, at 510 eV. DD-PBE0 has 1/ε∞ = 0.294 of exact exchange, by the film's calculated ε∞, and HISS is a double range-separated hybrid. An even number of electrons was relaxed without spin, and then tested for a lower magnetic state in r²SCAN, but in the hybrids only at saddles with a narrow gap. \"HSE06, relaxed\" is no single point, but has each structure converged again in HSE06. At each charge DFT relaxed starting structures about the site, and for a full shell that stayed there a learned potential proposed more. The lowest form at the site was taken, which needn't be the lowest in the cell. Where hops were searched, it then settled, step by step, into any lower minimum that it reaches with its electrons kept, either over less than 0.2 eV or, if that minimum is no hop away, by a way no higher than its lowest hop. Values are for the settled form unless they say otherwise. Only forms with the H on metal were searched, and a hydroxyl beside trapped electrons may lie lower. Further electrons count as the defect's if a metal within 4.2 Å of the H has a good share of them, so their trap may be a new bond beside it. Some starts at −1 moved metals or an O by 1 to 3 Å to make room for one, and how fast such a form arises is unknown. The learned potential followed up only the first round of those starts, and only where that gave a new or lower form. A formation energy has the Fermi level at the conduction edge, counts O from ½O₂ and H from ½H₂ at rest, and has Kumagai and Oba's correction for a charge's images. A level (q/q′) is the Fermi level at which those charges tie. Levels are counted from the same method's conduction edge in the perfect cell, with its atoms at rest, so a negative one is in the gap and a positive one in the band. That edge is at Γ, from a 2×2×2 mesh. Electrons that spread over more than a quarter of the atoms are the band's, and give no value. Atoms' shares and charges, lengths and harmonic wavenumbers are r²SCAN's. A free energy adds the ideal gas and three modes for each atom that comes or goes, and no other change in the film's vibrations or edges. To see whether the glass itself had relaxed, each full shell's form was undone, with any missing O put back in the best of up to 25 holes. A form one hop away wasn't, and may include such a gain. It's the end of one of the lowest few hops, and others may end lower. In, Ga and Zn count as bonded to O within 2.65, 2.35 and 2.5 Å, and to H within 2.45, 2.2 and 2.25. A bond to O is broken or made if it passes that by 0.15 Å on both sides. Coordinates are in Å from the O, the vacant site, the H or the middle of two H.", "film's_making": "The film is modelled by 8 cubic, periodic and stoichiometric cells of 174 atoms, with no surface and no hydrogen of their own. A learned potential cooled each from a melt, at 10 K/ps from 1,900 to 700 K, at no pressure. r²SCAN relaxed the cells to zero pressure, though a cube keeps a shear stress of about 1 GPa, and aged them: it put a vacancy (neutral, and +2) or a proton at each O, or a hydride beside each metal atom, relaxed, undid that and relaxed again, and kept any form that was over 0.04 eV lower with no O–O or metal–metal bond. A wider search can still find lower ones. A sputtered or ALD film isn't made so, and its structure may differ.", "known_errors": "At 34 sites r²SCAN's search was repeated with twice the effort and another seed. Of their 60 forms, 49 kept their energy within 0.05 eV. Seven came out lower, by up to 0.4 eV (about 30% of r²SCAN's gap), and four higher, by up to 0.75. Forms in five compositions were relaxed again in cells eight times as large, in r²SCAN at the lower cutoff and with no new search. Some bare vacancies then gave their electrons to the band, and fell by 0.4 to 1.5 eV (30% of r²SCAN's gap or more), so the small cell can hold forms that a film wouldn't. They were all three neutral ones whose filled level lay within 0.3 eV of the conduction edge, three of 13 from there to 0.7, and seven of nine at +1 within 0.6, but none of 13 deeper forms. With electrons kept at the defect, 39 levels moved by 0.05 eV (root mean square; 4% of that gap), and 81 formation energies by 0.06, but 20 others, in which more than five atoms move over 0.5 Å, by 0.18 (15%). At the same structures, 16 r²SCAN levels differed in VASP by 0.04 eV, and 40 formation energies by 0.07 (root mean squares; 3 and 5% of the gap). From each method's conduction edge, 29 levels lay on average 0.57 eV higher in r²SCAN than in the RPA with G₀W₀'s edge, and 0.40 higher in HSE06 (19 and 14% of G₀W₀'s gap). DD-PBE0's and HISS's differed from the RPA's by 2 and 5% of it (root mean squares), though their gaps are 17% wider. Those tests were made before starts that rearrange the film were added at −1. With about twice the starts, that form's energy then stayed within 0.05 eV at 11 of 16 sites, fell at two, by up to 0.7 eV (about half of r²SCAN's gap), and rose at three, by up to 0.5. In cells eight times as large, 20 forms with two electrons trapped beside one H were relaxed again too. Five of the nine whose filled level lay over r²SCAN's conduction edge or within 0.3 eV of it gave them to the band, but none of 11 deeper ones. With their electrons kept, their levels moved by 0.05 eV (root mean square; 3% of r²SCAN's gap). ", "lab_check": "We found no measured thermodynamic level or formation energy of this defect in an amorphous film, so those and their trends with composition are unchecked. In crystalline ZnO, r²SCAN makes H on an O site a shallow donor, as is observed. Five of hydrogen's harmonic wavenumbers in crystalline ZnO and In₂O₃ were 5.3% from measured ones in r²SCAN (root mean square, with the stretches' anharmonicity taken out), which just misses our bar of 5%. This defect's two were 8% low and 5% high. HSE06's gap of amorphous InGaZnO₄ is 21% under measured ones, and DD-PBE0's and HISS's are 8 to 9% over.", "cell": {"atoms": "In12 Ga48 Zn12 O102", "side_Å": 12.95, "film's_density_g/cm³": 5.53}, "site": "cell 3, site 134 (InGaZn), an O that was chosen at random, apart from its cell's others", "that_O_in_the_perfect_film": {"its_metals_(and_how_many_O_each_has)": "Ga at 1.91 Å (5 O), Zn at 1.92 Å (4 O), In at 2.44 Å (6 O)", "Bader_charge_e": -1.29, "electron's_potential_energy_over_the_mean_at_O_eV": 0.58, "atoms_within_3.5_Å_xyz": "O 0.00 0.00 0.00; Ga 0.90 0.96 -1.39; Zn -1.86 0.33 0.34; In 1.88 -0.98 1.21; O 2.58 0.12 -0.61; Ga -0.18 1.23 2.48; O 1.58 0.89 2.19; O -0.60 1.42 -2.54; O -1.47 -0.12 2.59; O -0.98 2.51 1.43; O -2.64 -0.97 -1.24; Zn -1.24 -2.02 2.02; O -0.67 -1.33 -2.82; O 1.49 2.71 -0.84; Ga -1.49 -2.45 -1.46; O -1.45 -3.02 0.34; Ga -1.98 0.07 -2.77; O 0.66 -2.28 2.49"}, "cell's_gap_eV": {"r²SCAN": 1.98, "HSE06": 3.14, "DD-PBE0": 4.28, "HISS": 4.07, "HSE06, relaxed": 3.17}, "calculated_static_permittivity_in_the_correction": 11.9, "charges": [{"charge": "+1", "starting_structures": "29", "hydrogen_is": "H on metal", "hydrogen": [{"nearest_O_Å": 2.557, "its_metals": "Ga at 1.70 Å (4 O), Zn at 1.84 Å (3 O)", "Bader_charge_e": -0.46}], "from_the_chosen_site_Å": 0.78, "film's_change": {"furthest_move": "Ga by 0.81 Å", "move_over_0.5_Å": "1 Ga and 1 O", "bonds_broken": "1 Ga–O", "bonds_made": "1 Ga–O"}, "atoms_within_3.5_Å_xyz": "H 0.00 0.00 0.00; Ga 1.18 0.52 -1.10; Zn -1.65 -0.10 0.81; O -0.24 0.96 -2.36; O 2.67 -0.50 -0.15; O -0.93 -0.77 2.49; O -0.66 1.96 1.87; O -2.25 -1.48 -0.71; Ga -1.61 -0.44 -2.29; O 1.80 2.20 -0.47; O -0.26 -1.80 -2.27; Ga 0.11 0.64 2.92; Zn 0.32 3.04 0.54; O 1.89 0.28 2.59; O -2.70 1.05 -1.51; Ga -1.15 -3.02 -1.01; In 2.40 -1.65 1.84", "H's_wavenumbers_cm⁻¹": [1473, 834, 667], "formation_energy_eV": {"r²SCAN": 3.15, "HSE06": 3.17, "DD-PBE0": 3.67, "HISS": 3.77, "HSE06, relaxed": 3.18}, "of_which_the_images'_correction_in_r²SCAN_eV": 0.11, "to_add_for_a_free_energy_eV": {"note": "Those two gases can't be in equilibrium together. In H₂, water sets a far lower potential for O, which wasn't calculated."}}, {"charge": "0", "starting_structures": "12, of which 10 gave electrons to the conduction band", "hydrogen_is": "H on metal", "hydrogen": [{"nearest_O_Å": 2.692, "its_metals": "In at 1.83 Å (5 O)", "Bader_charge_e": -0.46}], "trapped_electrons": {"of_the_highest_filled_level": "Ga with 3 O has 25% (and gains 0.46 e), Zn with 3 O has 16% (and gains 0.20 e)", "closest_of_those_metals": "Ga–Zn at 2.62 Å, against 3.82 in the perfect film"}, "from_the_chosen_site_Å": 1.07, "film's_change": {"furthest_move": "Ga by 1.52 Å", "move_over_0.5_Å": "2 Ga and 1 O", "bonds_broken": "2 Ga–O"}, "trapped_electrons'_Kohn–Sham_level_eV": {"r²SCAN": -0.82, "HSE06": -1.53, "DD-PBE0": -2.57, "HISS": -2.22, "HSE06, relaxed": -1.45}, "formation_energy_eV": {"r²SCAN": 4.88, "HSE06": 4.72, "DD-PBE0": 4.74, "HISS": 5.01, "HSE06, relaxed": 4.7}}, {"charge": "−1", "starting_structures": "117, of which 54 gave electrons to the conduction band, 7 went to another place or bonding and 5 trapped their charge elsewhere in the film", "hydrogen_is": "H on metal", "hydrogen": [{"nearest_O_Å": 2.667, "its_metals": "Zn at 1.60 Å (3 O), Ga at 2.06 Å (5 O)", "Bader_charge_e": -0.46}], "trapped_electrons": {"of_the_highest_filled_level": "In with 4 O has 30% (and gains 0.86 e), In with 4 O has 6% (and gains 0.16 e)", "closest_of_those_metals": "In–In at 3.23 Å, against 4.26 in the perfect film"}, "from_the_chosen_site_Å": 1.04, "film's_change": {"furthest_move": "O by 1.23 Å", "move_over_0.5_Å": "6 O, 1 In, 1 Zn and 2 Ga", "bonds_broken": "3 In–O, 4 Ga–O and 1 Zn–O", "bonds_made": "1 In–O, 3 Ga–O and 2 Zn–O"}, "atoms_within_3.5_Å_xyz": "H 0.00 0.00 0.00; Zn -1.57 -0.29 -0.10; Ga 1.40 0.19 -1.50; O -0.43 1.84 1.88; O 0.76 -1.45 -2.14; Zn 0.47 2.69 0.37; O 1.91 1.87 -0.70; O -0.12 0.81 -2.65; Ga 0.24 0.42 2.80; O -1.82 -1.76 -1.45; O 1.99 0.07 2.35; O 2.97 -0.68 -0.45; O -2.61 0.95 -1.41; Ga -0.95 -0.97 -2.95; O -1.01 -0.92 2.99; In 2.33 -1.93 1.38; Ga -1.43 2.03 -2.28; O -3.19 -0.63 0.90", "H's_wavenumbers_cm⁻¹": [1540, 801, 617], "trapped_electrons'_Kohn–Sham_level_eV": {"r²SCAN": 0.01, "HSE06": -0.48, "DD-PBE0": -1.41, "HISS": -0.83, "HSE06, relaxed": -0.69}, "formation_energy_eV": {"r²SCAN": 4.27, "HSE06": 3.87, "DD-PBE0": 3.46, "HISS": 3.93, "HSE06, relaxed": 3.82}, "of_which_the_images'_correction_in_r²SCAN_eV": 0.13, "to_add_for_a_free_energy_eV": {"note": "Those two gases can't be in equilibrium together. In H₂, water sets a far lower potential for O, which wasn't calculated."}}], "level_(+1/−1)_from_the_conduction_edge_eV": {"r²SCAN": 0.56, "HSE06": 0.35, "DD-PBE0": -0.1, "HISS": 0.08, "HSE06, relaxed": 0.32}, "stable_charge_at_the_conduction_edge,_before_any_hop": {"r²SCAN": "+1", "HSE06": "+1", "DD-PBE0": "−1", "HISS": "+1", "HSE06, relaxed": "+1"}, "those_methods_agree_on_it": false, "formation_energy_of_this_site's_vacancy_with_no_H,_before_any_settling_elsewhere,_by_charge_eV": {"+2": {"r²SCAN": 3.22, "HSE06": 3.48, "DD-PBE0": 4.5, "HISS": 4.57, "HSE06, relaxed": 3.52}, "0": {"r²SCAN": 3.85, "HSE06": 3.73, "DD-PBE0": 3.86, "HISS": 4.31, "HSE06, relaxed": 3.68}}, "energy_of_filling_it_from_H₂,_for_each_H,_with_electrons_at_the_conduction_edge_eV": {"from charge 0 to +1": {"r²SCAN": -0.71, "HSE06": -0.56, "DD-PBE0": -0.19, "HISS": -0.54, "HSE06, relaxed": -0.5}, "from charge +2 to +1": {"r²SCAN": -0.07, "HSE06": -0.31, "DD-PBE0": -0.83, "HISS": -0.79, "HSE06, relaxed": -0.34}}, "notes": ["At charge 0, the form given is a separate and much higher structure, and not the lowest charge's form with one electron fewer, so no level is taken from it.", "At charge −1, in r²SCAN, the highest filled level lies over the conduction edge or within 0.3 eV of it, so in a larger cell the band may take its electrons.", "At charge −1, a start whose charge was trapped further off, and so doesn't count as this defect's, lay 0.2 eV lower in the search.", "At charge −1, the film doesn't go back once the defect is undone, but in r²SCAN stays 0.43 eV over where it began."], "note_on_the_runs": "A run of rough relaxations has up to four, with the time of all and the steps of the longest.", "run_times": ["rough r²SCAN relaxations of a search, in our DFT code, 76 runs (174 atoms): 76 to 3,020 s each on 4 vCPUs (AMD EPYC, AMD EPYC 9755, Intel Xeon).", "relaxations with a learned potential, and not DFT, 2 runs (174 atoms): 7 to 8 s each on one shared H100.", "r²SCAN relaxation and single point, in our DFT code, 6 runs (174 atoms): 247 to 1,089 s each on 8 vCPUs (AMD EPYC 9755, Intel Xeon).", "single points in HSE06, DD-PBE0, HISS, with the search for lower states, in our DFT code, 4 runs (174 atoms): 43 to 155 s each on one H100.", "HSE06 relaxation and single point, in our DFT code, 4 runs (174 atoms): 23 to 69 s each on one H100.", "r²SCAN force constants by finite differences, in our DFT code, 3 runs (174 atoms): 177 to 381 s each on 8 vCPUs (AMD EPYC, AMD EPYC 9755, Intel Xeon).", "the molecule O₂ in each method, in our DFT code (2 atoms): 68 s on one H200.", "the molecule H₂ in each method, in our DFT code (2 atoms): 68 s on one H200.", "single points in HSE06, DD-PBE0, HISS, with the search for lower states, in our DFT code (174 atoms): 748 s on 16 vCPUs (AMD EPYC).", "HSE06 relaxation and single point, in our DFT code (174 atoms): 477 s on 16 vCPUs (AMD EPYC).", "single points in r²SCAN, HSE06, DD-PBE0, HISS, with the search for lower states, in our DFT code (174 atoms): 3,505 s on 32 vCPUs (Intel Xeon).", "single points in HSE06, with the search for lower states, in our DFT code (174 atoms): 40 s on one H100."]}